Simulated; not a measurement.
{"formula": "Ba3PtAu", "space_group": "Cmmm", "property": "optical response and colour of a metal", "method": {"name": "r²SCAN", "program": "dft", "known_error": "In our tests on 21 metals, its reflectance near 633 nm missed the measured one by 4 percentage points in the median, but by 19 to 28 in copper, TiN and AuAl₂, and in an earlier test by 38 in VN."}, "notes": ["The spectrum is that of independent particles, without local fields or spin–orbit coupling. The free electrons' damping isn't calculated, but taken as 0.1 eV. The transitions between bands are smeared by 0.1 eV, and their lifetimes, which would smooth peaks and dips, are left out.", "A reflectance is a flat surface's at normal incidence, and the colour is that of its mirror reflection in daylight. They and ε are means over polarisations. The film is free-standing and has that mean ε, and the sunlight is AM1.5G. The sphere is far smaller than the wavelength, and a value for a range is a mean over photon energy. The dip is the lowest clear local minimum from 390 to 750 nm, and its place is only rough.", "r²SCAN puts the filled d bands of Au too high, so any transitions from them begin too low, in a true metal by some tenths of an eV.", "The lowest plasmon is taken as the first energy at which ε₁ rises through zero with an ε₂ under 2, or under 5 if that zero is sharp. The strongest peak of energy loss can lie far higher."], "structure": {"cell": {"a": 11.088, "b": 15.576, "c": 4.501}, "sites": [["Ba", "4i", 0, 0.3501, 0], ["Ba", "8q", 0.1822, 0.1235, 0.5], ["Pt", "4e", 0.25, 0.25, 0], ["Au", "2a", 0, 0, 0], ["Au", "2c", 0.5, 0, 0.5]], "relaxed_in": "r²SCAN", "starting_structure": "a calculated one from the Alexandria database"}, "values": {"unscreened_plasma_energy_of_free_electrons_eV": 1.89, "least_unscreened_plasma_energy_over_polarisations_eV": 1.73, "polarisation_of_plasmon_and_onset": "along c", "lowest_plasmon_eV": 2.55, "interband_onset_eV": null, "width_of_clear_window_above_plasmon_eV": 0.0, "reflectance_percent": {"450 nm": 16, "550 nm": 44, "633 nm": 51, "650 nm": 52}, "permittivity_at_633_nm": {"ε1": -3.7, "ε2": 7.1}, "dip_in_reflectance": {"wavelength_nm": 460, "reflectance_percent": 15}, "interband_ε2": {"0.5 eV": 50, "0.75 eV": 31, "1 eV": 24, "1.25 eV": 21, "1.5 eV": 14, "2 eV": 6.7, "3 eV": 4.9, "5 eV": 5.0}, "plasmonic_quality_−ε1/ε2_at_633_nm": 0.52, "colour_CIELAB": {"L*": 71, "a*": 0, "b*": 36, "C*": 36}, "sunlight_absorbed_by_an_opaque_piece_percent": 50, "daylight_through_a_10_nm_film_percent": 62, "width_of_hyperbolic_range_eV": 0.0, "absorption_of_a_small_sphere_in_water_um2_per_um3": {"400 to 700 nm": 32, "700 to 1350 nm": 9.5}, "mean_interband_ε2_from_800_to_2500_nm": 26}, "ground_state": {"method": "r²SCAN", "program": "dft", "energy_above_hull_meV_per_atom": 69, "magnetic_order": "none"}, "notes_on_the_results": {"notes": ["The free electrons' plasma energy is 1.89 eV (1.8 along a, 1.7 along b and 2.1 along c). The plasmon is given for light polarised along c, where the crystal conducts best. That polarisation's ε₁ first rises through zero at 1.09 eV, but with an ε₂ of 20 that is too damped to count as a plasmon. The lowest zero that is sharp, or has little loss, is the plasmon at 2.55 eV. By axis, the lowest plasmons are: 7.27 eV (a zero at 2.65 eV is too damped) along a, 2.43 eV (a zero at 0.29 eV is too damped) along b and 2.55 eV (a zero at 1.09 eV is too damped) along c.", "Up to 8 eV, the mean ε₂ of the transitions between bands has a local peak of 8.0 at 4.5 eV. For light polarised along c, the ε₂ of the transitions between bands is already over 1 at 0.3 eV, the lowest energy that is looked at, so no onset is given. It is over 1 at the plasmon, so no clear window, in which it would stay under 1, opens there.", "At 633 nm, depending on the polarisation, it reflects 48% along a, 50% along b and 56% along c, a contrast of 8 points.", "Between 0.5 and 5 eV, a small sphere of it in water absorbs with its most prominent peak at 2.33 eV, where its cross-section for each volume is 53 μm² per μm³ and ε is −2.6 + 3.1i for the polarisation that absorbs most. By 5 eV that cross-section has risen further, to 93. The sphere's plasmon needs ε₁ near −3.5 and a small ε₂.", "From 7.27 eV to 8 eV, the highest that is looked at, ε₁ is negative for one polarisation and positive for another, and that is the widest of several such stretches. But to count as hyperbolic it has to be larger in size than ε₂ in both, and no such range is 0.05 eV wide. Within that stretch it comes nearest at 7.78 eV, where ε is 0.29 + 1.8i along a, −0.37 + 2.1i along b and −0.04 + 2.3i along c."]}, "run_times": {"this_property": ["r²SCAN single point with independent-particle optics (10 atoms, 150 k-points, 210 bands, k·p interpolation between the k-points): 3.7 min on 4 vCPUs (AMD EPYC)."]}}